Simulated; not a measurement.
{"formula": "InAl2As3", "space_group": "Cc", "property": "point defect", "of": {"defect": "Sn on In's site"}, "method": {"name": "r²SCAN+rVV10 supercell at one k-point, searched from several starting structures in PBEsol, corrected for its size, and set against HSE06's band edges", "program": "VASP 6.6.1, with our DFT code for the band edges and the permittivity, and pydefect 0.10.1 for the correction", "known_error": "Twenty donors' levels were 0.15 eV from measured ones on average, but the seven deeper than 0.1 eV were 0.4 off and the worst 1.4; formation energies were 0.5 eV off for Schottky and Frenkel pairs, nearly all in halides, and a like calculation of neutral oxygen vacancies was 0.8 eV off."}, "notes": ["Charges from +1 to −1 were calculated, in a supercell of 48 atoms whose images lie 10.8 Å apart. There, at one mean-value k-point, away from Γ, VASP relaxed nine defect structures with PBEsol, and then, with r²SCAN+rVV10, the best at each charge that the defect held. A relaxation stops, often at its first step in the second functional, once it is predicted to gain under 4 meV more in the first or 8 meV in the second, and that gain is counted. One that runs out of steps may have up to 50 meV left. The size correction (after Kumagai and Oba) uses a static permittivity of 11.4 to 11.6 by axis.", "The remaining notes are on the crystal's structure and ground state.", "The gap in r²SCAN+rVV10 is typically 20 to 30% too narrow, by our tests."], "caution": "Some of these results are doubtful; see the notes after them.", "structure": {"cell": {"a": 7.094, "b": 12.304, "c": 7.09, "beta": 109.35}, "sites": [["In", "4a", 0, 0.0862, 0], ["Al", "4a", 0.0007, 0.2534, 0.5007], ["Al", "4a", 0.0006, 0.4172, 1], ["As", "4a", 0.1075, 0.4178, 0.3675], ["As", "4a", 0.1329, 0.2605, 0.8693], ["As", "4a", 0.1367, 0.0926, 0.3901]], "relaxed_in": "r²SCAN+rVV10", "starting_structure": "a calculated one from the Alexandria database"}, "values": {"host_band_gap_eV": 2.04, "stable_charges": [1, 0, -1], "transition_levels": [{"charges": "+1/0", "above_valence_band_eV": 1.72, "below_conduction_band_eV": 0.31}, {"charges": "0/-1", "above_valence_band_eV": 1.94, "below_conduction_band_eV": 0.09}], "formation_energy_with_fermi_level_at_valence_band_top_eV": {"+1": -0.74, "0": 0.98, "-1": 2.92}, "formation_energy_with_fermi_level_in_mid_gap_eV": 0.28, "growth_for_these_energies": {"favours_the_defect": "most", "chemical_potentials_from_elements_at_0_K_eV": {"Sn": -0.07, "In": -0.62}, "in_equilibrium_with": ["solid AlAs from the Materials Project", "solid SnAs from the Materials Project"]}, "unpaired_electrons": {"+1": 0, "0": 1, "-1": 0}, "capture_of_a_carrier": {"charge_before": 0, "captures": "hole", "zero_phonon_line_eV": 1.72, "relaxation_energy_eV": 0.2, "mean_phonon_energy_meV": 26, "huang_rhys_factor": 7.4, "classical_barrier_to_nonradiative_capture_eV": 2.97, "emission_peak_if_radiative_eV": 1.53, "emission_width_at_300_K_eV": 0.25}}, "ground_state": {"method": "r²SCAN+rVV10", "program": "our DFT code", "energy_above_hull_meV_per_atom": 3, "magnetic_order": "none"}, "notes_on_the_results": {"notes": ["Aligned by the mean electrostatic potential, HSE06's valence-band top lies 0.20 eV below r²SCAN+rVV10's, and its conduction-band bottom 0.10 eV above r²SCAN+rVV10's, whose gap is 1.74 eV with the supercell's settings. Unless it is said below, a deep level stays put while those edges move, so its depth changes by that edge's shift.", "At a charge of +1, it has 4 As at 2.60 to 2.63 Å, where In had 4 As at 2.62 Å. At a charge of 0, with one unpaired electron and 75% of the atoms' spin on one Sn and three As, it has 4 As at 2.66 to 2.70 Å, where In had 4 As at 2.62 Å. At a charge of −1, it has 4 As at 2.73 to 2.85 Å, where In had 4 As at 2.62 Å, and lies 0.6 Å off the site.", "These energies put the crystal 3 meV per atom above its competing phases of other formulas, which is within the functional's error, so it is taken as level with them, which narrows the chemical potentials' range or fixes them.", "At a charge of 0 the defect can capture a hole from the valence-band top, which frees 1.72 eV. The atoms then move, by 2.9 amu^½ Å in mass-weighted distance, and give 0.20 eV to phonons, so the emission peaks at 1.53 eV. Of that relaxation, 0.03 eV is the correction for the cell's size, mostly for the ions' polarisation beyond it. The motion and its forces are only those within the cell. By the forces that set off that motion, the phonons' mean energy is 26 meV, and so the Huang–Rhys factor is 7.4. That makes the band 0.17 eV wide at half its height in the cold, and 0.25 eV at 300 K. The two states' parabolas cross 3.0 eV up, which is the classical barrier to capture without light. Any error in HSE06's gap passes into these energies. Stiff modes rule the phonons' mean energy, so the Huang–Rhys factor is a lower bound. In our tests in GaN, this method's emission peaks were 0.15 to 0.9 eV too low.", "With the Fermi level less than 0.74 eV above the valence-band top its energy is below zero, so it would form until it had pushed the Fermi level back.", "The level (0/−1) lies inside r²SCAN's own conduction band, and would leave the gap if it moved with that edge to HSE06's. The level (0/−1) lies so near the conduction-band bottom that the charge −1 may not be stable. The charge 0 is stable by only 0.11 eV, which is within this method's error, so it may not be stable at all. Only the nearest neighbours are listed, so longer bonds may be left out."]}, "run_times": {"this_property": ["Our DFT code, r²SCAN single point, 2 runs (12 atoms): 22 s (36 k-points) and 24 s (135 k-points) on 4 vCPUs.", "Our DFT code, r²SCAN single point with band energies, 3 runs (12 atoms): from 26 s (4×4×4 k-mesh, bands at 4 k-points) to 30 s (36 k-points, bands at 64 k-points) on 4 vCPUs (Intel Xeon), summing to 83 s.", "Our DFT code, HSE06 single point with band energies (12 atoms, 36 k-points, bands at 2 k-points): 85 s on 16 vCPUs (AMD EPYC).", "Our DFT code, r²SCAN DFPT Γ-point phonons, permittivity and Born charges with their ground state (12 atoms, 60 k-points, 6×6×6 k-mesh for the density and further k-points of its own for the field's response): 10 min on 4 vCPUs (Intel Xeon 6975P-C).", "pydefect, finite-size charge corrections, 10 runs: 2 to 3 s each on 4 vCPUs, summing to 21 s.", "Its runs, timed or not, include those on the perfect crystal, and any on an element, but not those behind its hull of competing phases."]}}